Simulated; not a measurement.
{"formula": "Cu2GeSe3", "space_group": "Cc", "property": "point defect", "of": {"defect": "Se vacancy", "site": ["Se", "4a", 0.3931, 0.4151, 0.1281]}, "method": {"name": "r²SCAN supercell at one k-point, searched from several starting structures in PBEsol, corrected for its size, and set against HSE06's band edges", "program": "VASP 6.6.1, with our DFT code for the band edges and the permittivity, and pydefect 0.10.1 for the correction", "known_error": "Seven anion vacancies' levels were 0.6 eV from measured ones on average; formation energies were 0.5 eV off for Schottky and Frenkel pairs, nearly all in halides, and a like calculation of neutral oxygen vacancies was 0.8 eV off; those tests had no host whose gap r²SCAN closes."}, "notes": ["Aligned by the mean electrostatic potential, HSE06's valence-band top lies 0.48 eV below r²SCAN's, and its conduction-band bottom 0.09 eV below r²SCAN's, whose gap is 0.07 eV with the supercell's settings. Unless it is said below, a deep level stays put while those edges move, so its depth changes by that edge's shift.", "The remaining notes are on the crystal's structure and ground state.", "r²SCAN puts Cu's and Ag's filled d levels too high, so such a compound's gap is typically 0.6 to 1.1 eV too narrow, and can close."], "caution": "Some of these results are doubtful; see the notes after them.", "structure": {"cell": {"a": 6.784, "b": 11.822, "c": 6.826, "beta": 109.16}, "sites": [["Cu", "4a", 0, 0.0842, 0], ["Cu", "4a", 0.0117, 0.2521, 0.5025], ["Ge", "4a", 0.0228, 0.4129, 0.0196], ["Se", "4a", 0.3798, 0.0847, 0.1314], ["Se", "4a", 0.3851, 0.2498, 0.6321], ["Se", "4a", 0.3931, 0.4151, 0.1281]], "relaxed_in": "r²SCAN", "starting_structure": "a measured one from the Crystallography Open Database"}, "values": {"host_band_gap_eV": 0.46, "stable_charges": [0], "further_charges_may_be_stable": true, "transition_levels": [], "formation_energy_with_fermi_level_at_valence_band_top_eV": {"0": 1.31}, "formation_energy_with_fermi_level_in_mid_gap_eV": 1.31, "growth_for_these_energies": {"favours_the_defect": "most", "chemical_potentials_from_elements_at_0_K_eV": {"Se": -0.48}, "in_equilibrium_with": ["the phases into which the crystal would decompose, in its place", "elemental Ge", "solid Cu₅Ge₂Se₇ (structure by analogy)"]}}, "ground_state": {"method": "r²SCAN", "program": "our DFT code", "energy_above_hull_meV_per_atom": 12, "magnetic_order": "none"}, "notes_on_the_results": {"notes": ["Charges from +2 to 0 were calculated, in a supercell of 48 atoms whose images lie 10.4 Å apart. There, at one mean-value k-point, away from Γ, VASP relaxed eight defect structures with PBEsol, and then, with r²SCAN, the best at each charge that the defect held. A relaxation stops, often at its first step in the second functional, once it is predicted to gain under 4 meV more in the first or 8 meV in the second, and that gain is counted. One that runs out of steps may have up to 50 meV left. The size correction (after Kumagai and Oba) uses a static permittivity of 14.4 to 19.3 by axis, from our DFT code's perturbation theory with r²SCAN. That functional gives this crystal a direct gap of only 0.12 eV, so the permittivity is a rough one, from a coarse k-mesh that avoids the points of high symmetry. Of three sites it is on the one that is lowest at a charge of +2, by 0.01 and 0.09 eV in PBEsol. Its other charges were started only there, and on another site its levels may differ.", "The defect is neutral at every Fermi level, with no level in the gap.", "At a charge of 0, its nearest Ge (at first 2.37 Å away) moves about 0.5 Å inwards, and its 3 nearest Cu (at first 2.39 Å away) move about 0.55 Å outwards.", "These energies put the crystal 12 meV per atom above its competing phases of other formulas, which is within the functional's error, so it is taken as level with them, which narrows the chemical potentials' range or fixes them.", "No run was made at a negative charge, since the search stops where PBEsol shows no level of the defect's own for more electrons, so such a state isn't ruled out."]}, "run_times": {"this_property": ["Our DFT code, r²SCAN single point (12 atoms, 36 k-points): 11 s on 4 vCPUs (Intel Xeon 6975P-C).", "Our DFT code, HSE06 single point with band energies, 2 runs (12 atoms, 4×4×4 k-mesh): 3.0 min (bands at 4 k-points) and 3.8 min (bands at 5 k-points) on 16 vCPUs (AMD EPYC).", "Our DFT code, HSE06 single point (12 atoms, 4×4×4 k-mesh): 2.2 min on 16 vCPUs (AMD EPYC).", "Our DFT code, r²SCAN single point with band energies (12 atoms, 80 k-points, bands at 4 k-points): 23 s on 4 vCPUs (AMD EPYC).", "Our DFT code, r²SCAN DFPT permittivity and Born charges with their ground state (12 atoms, 36 k-points): 4.6 min on 16 vCPUs (AMD EPYC).", "Our DFT code, r²SCAN DFPT Γ-point phonons with their ground state (12 atoms, 36 k-points): 34 min on 16 vCPUs (AMD EPYC).", "pydefect, finite-size charge corrections, 5 runs: 2 to 3 s each on 4 vCPUs (AMD EPYC), summing to 13 s.", "Its runs, timed or not, include those on the perfect crystal, and any on an element, but not those behind its hull of competing phases."]}}